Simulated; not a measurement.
{"material": "amorphous Ca₀.₆Al₀.₄O₁.₂ on monolayer MoTe₂", "family": "amorphous insulators on monolayer channels", "design": {"channel": "MoTe2", "host": "Ca", "guest": "Al", "share": 0.4, "nitrogen": 0}, "what": "one cell of amorphous Ca₀.₆Al₀.₄O₁.₂", "formula": "Al22Ca33O66", "method": "Quenched from the melt with the learned potential PET-MAD, which also gave the vibrations, and relaxed with its cell in r²SCAN (our DFT code). The gap with vibrations is from one snapshot, so its difference from the gap at rest is noisy. A gap is at Γ. It passes over one filled level for every 20 anions, and up to as many empty ones that are spread over fewer than ten atoms. Our DFT code is version 0.2.0, and VASP is version 6.6.1, in our patched build r10. PET-MAD gives forces in two ways, as the gradient of its energy and by a quicker direct prediction, which needn't agree with it. This cell was quenched with the gradient, and the glasses in the method's own check against measurements with the direct forces. The optical permittivity is from r²SCAN in VASP.", "check_against_measurements": {"summary": "This method failed its check, against 20 barriers for holes by photoemission on MoS₂ and WS₂ of one or more layers. A change of insulator was 1.31 eV off (root mean square), where 0.5 was allowed and predicting no change gives 1.28. The values were 1.0 eV off, and the worst, one each of TiO₂ and ZnO, 2.5 eV. Three changes of channel on silica were 0.95 eV off, against 0.57. Six conduction edges by internal photoemission were from 0.4 eV too low to 1.4 eV too high. These figures are from before hydrogen was tethered to the anions in the melt. The channel's gap, which the barrier for electrons subtracts, is unchecked, as are the density, the permittivity and the bonds.", "properties": {}}, "caveats": ["By our own rule, a cell is partly crystallised if its cations' strongest Bragg peak is over half a perfect crystal's. Glassy ones have 0.15 to 0.4 of it, and some lie between.", "The hybrid's gaps of these glasses can miss those of real films by about 2 eV either way. Silica's is 9.9 eV against a measured 8.9 (Afanas'ev and Stesmans, 2000)."], "quench_ps": 13.8, "partly_crystallised": false, "density_g_cm3": 2.894, "optical_permittivity_zz": 2.928, "gap_ev": {"r2scan": 3.841, "hse06": 4.854, "dielectric_dependent_pbe0": 6.428, "dielectric_dependent_pbe0_with_vibrations": 6.306}, "cations": {"Al": {"anions_around": 4.0, "median_bond_angstrom": 1.768}, "Ca": {"anions_around": 5.667, "median_bond_angstrom": 2.369}}, "largest_force_left_ev_angstrom": 0.041, "structure_from_learned_potential": {"lattice_angstrom": [[11.974, 0.0, 0.0], [0.0, 11.974, 0.0], [0.0, 0.0, 11.974]], "sites_fractional": [["Al", 0.4072, 0.157, 0.6024], ["Ca", 0.063, 0.886, 0.2549], ["O", 0.3126, 0.3655, 0.7607], ["Al", 0.9473, 0.9494, 0.0016], ["O", 0.8284, 0.2226, 0.2338], ["O", 0.2281, 0.4914, 0.9463], ["O", 0.7832, 0.7335, 0.4667], ["Ca", 0.9865, 0.8372, 0.7773], ["Ca", 0.7459, 0.528, 0.4142], ["O", 0.0636, 0.1908, 0.2043], ["Ca", 0.8038, 0.9232, 0.5228], ["O", 0.7063, 0.1167, 0.8564], ["Al", 0.5788, 0.8706, 0.1699], ["O", 0.6292, 0.7716, 0.0747], ["O", 0.5488, 0.6766, 0.6121], ["O", 0.6872, 0.2744, 0.0821], ["Al", 0.9156, 0.1705, 0.5135], ["Ca", 0.5976, 0.7836, 0.4253], ["O", 0.8357, 0.8988, 0.699], ["Ca", 0.8009, 0.451, 0.114], ["O", 0.6326, 0.4777, 0.9898], ["O", 0.5151, 0.0184, 0.7867], ["O", 0.8328, 0.9888, 0.0871], ["O", 0.3279, 0.0741, 0.2092], ["Ca", 0.2665, 0.3764, 0.5294], ["Ca", 0.414, 0.2273, 0.2709], ["O", 0.443, 0.8657, 0.2324], ["O", 0.0948, 0.4235, 0.6134], ["Al", 0.248, 0.4165, 0.2903], ["O", 0.3883, 0.7227, 0.4427], ["O", 0.6044, 0.1856, 0.303], ["Al", 0.7728, 0.3727, 0.6115], ["Al", 0.2385, 0.2444, 0.7832], ["Ca", 0.1134, 0.0571, 0.7281], ["O", 0.195, 0.6964, 0.6579], ["Al", 0.9199, 0.7382, 0.4098], ["O", 0.392, 0.4194, 0.3087], ["O", 0.5344, 0.204, 0.6687], ["Ca", 0.1933, 0.6816, 0.4712], ["Ca", 0.2468, 0.5521, 0.773], ["O", 0.3948, 0.8397, 0.6977], ["O", 0.1335, 0.0436, 0.383], ["O", 0.1814, 0.9164, 0.574], ["Al", 0.2423, 0.8311, 0.6805], ["O", 0.9492, 0.4289, 0.2538], ["Al", 0.0713, 0.9689, 0.4935], ["O", 0.6803, 0.881, 0.275], ["Ca", 0.6351, 0.9275, 0.9225], ["O", 0.291, 0.1392, 0.6928], ["O", 0.8555, 0.6627, 0.7902], ["O", 0.2018, 0.8112, 0.3335], ["O", 0.6803, 0.4225, 0.2615], ["Ca", 0.5219, 0.3946, 0.439], ["Ca", 0.5309, 0.6449, 0.9672], ["O", 0.4673, 0.3381, 0.1036], ["Al", 0.0076, 0.3398, 0.6984], ["O", 0.9721, 0.8772, 0.4363], ["O", 0.1808, 0.6754, 0.1174], ["O", 0.0707, 0.6732, 0.863], ["Al", 0.5797, 0.338, 0.0093], ["Al", 0.2564, 0.5574, 0.0727], ["Al", 0.3989, 0.9729, 0.1326], ["Ca", 0.3138, 0.9441, 0.4], ["O", 0.4249, 0.6048, 0.8075], ["Ca", 0.1738, 0.8057, 0.9811], ["Al", 0.6911, 0.2793, 0.2324], ["O", 0.5401, 0.9859, 0.0826], ["O", 0.4109, 0.2453, 0.4873], ["Ca", 0.333, 0.7151, 0.2493], ["O", 0.8574, 0.4807, 0.5614], ["O", 0.6217, 0.9019, 0.581], ["O", 0.9147, 0.8085, 0.9675], ["O", 0.1882, 0.8984, 0.8013], ["O", 0.932, 0.3163, 0.0508], ["O", 0.689, 0.4046, 0.7248], ["O", 0.0054, 0.6363, 0.4663], ["O", 0.2209, 0.2824, 0.3479], ["O", 0.5666, 0.5843, 0.4006], ["O", 0.6888, 0.3384, 0.498], ["Ca", 0.8451, 0.0768, 0.7429], ["Ca", 0.0088, 0.4371, 0.442], ["O", 0.0063, 0.2413, 0.4274], ["Ca", 0.0428, 0.4378, 0.9619], ["Ca", 0.6209, 0.1625, 0.4913], ["Ca", 0.0575, 0.5871, 0.2331], ["O", 0.9914, 0.0591, 0.5825], ["O", 0.9521, 0.4307, 0.7968], ["Ca", 0.1813, 0.0972, 0.0809], ["Ca", 0.8069, 0.7888, 0.1353], ["O", 0.4339, 0.0228, 0.5487], ["O", 0.8856, 0.2617, 0.6332], ["O", 0.0726, 0.9431, 0.0756], ["O", 0.1829, 0.5117, 0.3801], ["O", 0.524, 0.2728, 0.888], ["Ca", 0.8187, 0.1694, 0.0102], ["O", 0.9652, 0.0217, 0.8736], ["Ca", 0.78, 0.4939, 0.8503], ["Ca", 0.3426, 0.3414, 0.9683], ["Al", 0.4647, 0.6155, 0.5063], ["Al", 0.5019, 0.943, 0.6527], ["O", 0.2005, 0.4476, 0.1565], ["O", 0.8983, 0.5692, 0.0119], ["Ca", 0.4991, 0.4146, 0.727], ["O", 0.5867, 0.7721, 0.8224], ["Al", 0.9549, 0.2905, 0.196], ["O", 0.9322, 0.7335, 0.2619], ["Al", 0.481, 0.7174, 0.7355], ["Al", 0.5758, 0.1606, 0.8036], ["Ca", 0.5156, 0.4979, 0.1996], ["Al", 0.113, 0.1849, 0.3423], ["O", 0.2547, 0.1809, 0.9176], ["O", 0.7972, 0.0997, 0.4643], ["O", 0.4115, 0.4914, 0.5624], ["O", 0.3115, 0.9354, 0.0231], ["O", 0.3957, 0.6005, 0.0977], ["Al", 0.9356, 0.6709, 0.9164], ["Ca", 0.3402, 0.0109, 0.8586], ["O", 0.0935, 0.2396, 0.7594], ["Ca", 0.7203, 0.7477, 0.6831], ["Ca", 0.7594, 0.0529, 0.2682], ["Ca", 0.9865, 0.5828, 0.6626]]}, "structure_after_r2scan": {"lattice_angstrom": [[11.942, -0.087, 0.118], [-0.087, 11.988, -0.147], [0.118, -0.147, 11.916]], "sites_fractional": [["Al", 0.4075, 0.1548, 0.6022], ["Ca", 0.0646, 0.883, 0.2553], ["O", 0.3129, 0.3652, 0.7613], ["Al", 0.9464, 0.9509, 0.0031], ["O", 0.8278, 0.222, 0.2265], ["O", 0.2268, 0.4963, 0.9445], ["O", 0.7835, 0.7326, 0.4702], ["Ca", 0.9844, 0.837, 0.7772], ["Ca", 0.7537, 0.5241, 0.4134], ["O", 0.064, 0.1929, 0.2021], ["Ca", 0.8036, 0.9234, 0.5236], ["O", 0.7052, 0.1204, 0.8549], ["Al", 0.579, 0.8719, 0.1715], ["O", 0.629, 0.7705, 0.0763], ["O", 0.5463, 0.6802, 0.6111], ["O", 0.6868, 0.2755, 0.0784], ["Al", 0.9149, 0.1703, 0.5142], ["Ca", 0.5984, 0.78, 0.4275], ["O", 0.8361, 0.8991, 0.7005], ["Ca", 0.8007, 0.4496, 0.1137], ["O", 0.6296, 0.4771, 0.9925], ["O", 0.514, 0.0203, 0.7862], ["O", 0.8291, 0.9888, 0.0869], ["O", 0.3265, 0.0707, 0.2135], ["Ca", 0.2725, 0.3733, 0.5274], ["Ca", 0.4142, 0.2269, 0.2708], ["O", 0.4407, 0.8678, 0.2327], ["O", 0.0989, 0.4239, 0.6131], ["Al", 0.2521, 0.4172, 0.289], ["O", 0.3889, 0.7093, 0.4389], ["O", 0.6033, 0.1851, 0.3019], ["Al", 0.7749, 0.3719, 0.6104], ["Al", 0.2385, 0.2446, 0.7848], ["Ca", 0.1114, 0.0573, 0.7314], ["O", 0.1914, 0.6974, 0.6576], ["Al", 0.9193, 0.7384, 0.4095], ["O", 0.3946, 0.418, 0.3162], ["O", 0.5351, 0.2028, 0.667], ["Ca", 0.1942, 0.685, 0.4706], ["Ca", 0.246, 0.5513, 0.7699], ["O", 0.3918, 0.8411, 0.6994], ["O", 0.1321, 0.0464, 0.3827], ["O", 0.1762, 0.9182, 0.5787], ["Al", 0.2391, 0.8327, 0.6813], ["O", 0.9488, 0.4297, 0.2552], ["Al", 0.0715, 0.9704, 0.4944], ["O", 0.6788, 0.8818, 0.2775], ["Ca", 0.6361, 0.932, 0.9209], ["O", 0.2907, 0.1367, 0.6943], ["O", 0.8543, 0.6634, 0.7886], ["O", 0.2042, 0.8168, 0.3369], ["O", 0.6791, 0.4198, 0.2622], ["Ca", 0.5298, 0.3895, 0.4378], ["Ca", 0.5315, 0.6455, 0.9676], ["O", 0.4653, 0.3347, 0.107], ["Al", 0.0097, 0.3401, 0.698], ["O", 0.9728, 0.877, 0.4368], ["O", 0.1798, 0.6739, 0.1209], ["O", 0.0699, 0.6685, 0.8633], ["Al", 0.5774, 0.3366, 0.01], ["Al", 0.2582, 0.5586, 0.0732], ["Al", 0.3993, 0.9716, 0.132], ["Ca", 0.3149, 0.9581, 0.3907], ["O", 0.4226, 0.6079, 0.8089], ["Ca", 0.1703, 0.8023, 0.9817], ["Al", 0.6905, 0.2772, 0.2294], ["O", 0.5418, 0.985, 0.0842], ["O", 0.4111, 0.2399, 0.486], ["Ca", 0.3333, 0.7154, 0.2523], ["O", 0.8615, 0.4788, 0.5602], ["O", 0.6225, 0.9027, 0.5811], ["O", 0.9161, 0.8095, 0.9661], ["O", 0.1837, 0.8994, 0.8044], ["O", 0.9346, 0.3196, 0.0483], ["O", 0.6876, 0.4079, 0.7225], ["O", 0.005, 0.6356, 0.4576], ["O", 0.2194, 0.2851, 0.3478], ["O", 0.5741, 0.5796, 0.4027], ["O", 0.6944, 0.333, 0.496], ["Ca", 0.8473, 0.0783, 0.7439], ["Ca", 0.0139, 0.4354, 0.4415], ["O", 0.0037, 0.2417, 0.4262], ["Ca", 0.0409, 0.4464, 0.9583], ["Ca", 0.6215, 0.1588, 0.4893], ["Ca", 0.0559, 0.589, 0.2412], ["O", 0.9897, 0.062, 0.5835], ["O", 0.9507, 0.4329, 0.7955], ["Ca", 0.1825, 0.0947, 0.0813], ["Ca", 0.8061, 0.7864, 0.1335], ["O", 0.4344, 0.0198, 0.5473], ["O", 0.8854, 0.2625, 0.6349], ["O", 0.0703, 0.9429, 0.0773], ["O", 0.1843, 0.5165, 0.3738], ["O", 0.5211, 0.2735, 0.8873], ["Ca", 0.8207, 0.1692, 0.0093], ["O", 0.9632, 0.0243, 0.8768], ["Ca", 0.7778, 0.4941, 0.8512], ["Ca", 0.3351, 0.3449, 0.978], ["Al", 0.467, 0.6095, 0.5061], ["Al", 0.5007, 0.9433, 0.6516], ["O", 0.2147, 0.44, 0.1513], ["O", 0.8906, 0.5725, 0.0104], ["Ca", 0.4985, 0.4128, 0.7296], ["O", 0.5848, 0.7764, 0.8225], ["Al", 0.9563, 0.2923, 0.1927], ["O", 0.9297, 0.7336, 0.2607], ["Al", 0.4783, 0.7204, 0.7369], ["Al", 0.5753, 0.1618, 0.8021], ["Ca", 0.5162, 0.4982, 0.2026], ["Al", 0.1113, 0.186, 0.3404], ["O", 0.2512, 0.1816, 0.9186], ["O", 0.7982, 0.0973, 0.4625], ["O", 0.418, 0.4858, 0.5658], ["O", 0.3116, 0.9349, 0.0222], ["O", 0.3979, 0.6, 0.1005], ["Al", 0.9333, 0.6711, 0.9147], ["Ca", 0.338, 0.0109, 0.8578], ["O", 0.0935, 0.2417, 0.7594], ["Ca", 0.7203, 0.747, 0.6819], ["Ca", 0.7622, 0.0523, 0.2677], ["Ca", 0.9882, 0.5824, 0.6623]]}, "run_times": ["r²SCAN and HSE06 on the channel in our DFT code, 2 runs (3 to 12 atoms): 17 to 235 s each on 16 vCPUs (AMD EPYC, Intel Xeon).", "melt and quench of the film with PET-MAD, 16 runs (177 atoms): 2,945 to 3,987 s each on 4 vCPUs (AMD EPYC).", "relaxation of the sheet on the film with PET-MAD and D3, 16 runs (213 atoms): 524 to 851 s each on 4 vCPUs (AMD EPYC, Intel Xeon).", "r²SCAN+rVV10 relaxation of the stack in our DFT code, 15 runs (213 atoms): 108 to 261 s each on 16 vCPUs (AMD EPYC, Intel Xeon).", "melt, quench and vibrations of the glass with PET-MAD, on its energy's gradient, 6 runs (121 atoms): 2,101 to 5,324 s each on 4 vCPUs (AMD EPYC, Intel Xeon).", "r²SCAN relaxation of the glass in our DFT code, 6 runs (121 atoms): 118 to 195 s each on 16 vCPUs (AMD EPYC, Intel Xeon).", "levels of the glass in our DFT code, once with HSE06 and twice with dielectric-dependent PBE0, 6 runs (121 atoms): 244 to 466 s each on 16 vCPUs (AMD EPYC, Intel Xeon).", "r²SCAN+rVV10 relaxation of the stack in our DFT code, with no result as it stopped with an error, 2 runs: 230 to 314 s each on 16 vCPUs (AMD EPYC)."]}